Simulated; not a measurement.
{"formula": "CdBeS2", "space_group": "I-42d", "property": "point defect", "of": {"defect": "Li on Cd's site"}, "method": {"name": "DD-RSH-CAM supercell at one k-point, with the atoms held where r²SCAN left them after a search in PBEsol, and corrected for its size", "program": "VASP 6.6.1, with our DFT code for the band gap and the permittivities, and pydefect 0.10.1 for the correction", "known_error": "Four deep acceptors' levels were 0.4 to 1.2 eV deeper than measured."}, "notes": ["Charges from +3 to −1 were calculated, in a supercell of 48 atoms whose images lie 10.0 Å apart. There, at one mean-value k-point, away from Γ, VASP relaxed 15 defect structures with PBEsol, and then, with r²SCAN, the best at each charge that the defect held. A relaxation stops, often at its first step in the second functional, once it is predicted to gain under 4 meV more in the first or 8 meV in the second, and that gain is counted. One that runs out of steps may have up to 50 meV left. The size correction (after Kumagai and Oba) uses a static permittivity of 8.9 to 9.0 by axis.", "VASP then ran DD-RSH-CAM on four of the defect's structures and on the perfect cell, with the atoms held. Those are the states that were stable in r²SCAN or might become so, and the hybrid hasn't tested any other charge. The valence-band top is the perfect cell's highest level, moved by r²SCAN's step from its k-point to the true top, and the gap of 4.1 eV is DD-RSH-CAM's by our DFT code. DD-RSH-CAM's share of exact exchange falls from 100% at short range to 19% at long range, which is the inverse of the crystal's electronic permittivity, and is half way between at 0.4 Å.", "This Li has no valence electron left to give once the defect's charge is −1, so at +1 the further holes are on the host's atoms. Only the nearest neighbours are listed, so longer bonds may be left out.", "The remaining notes are on the crystal's structure and ground state.", "The gap in r²SCAN is typically 20 to 30% too narrow, by our tests."], "structure": {"cell": {"a": 5.47, "c": 10.183}, "sites": [["Cd", "4a", 0, 0, 0], ["Be", "4b", 0, 0, 0.5], ["S", "8d", 0.3137, 0.25, 0.125]], "relaxed_in": "r²SCAN", "starting_structure": "a calculated one from the Alexandria database"}, "values": {"host_band_gap_eV": 4.06, "stable_charges": [1, -1], "transition_levels": [{"charges": "+1/-1", "above_valence_band_eV": 0.82, "below_conduction_band_eV": 3.25}]}, "ground_state": {"method": "r²SCAN", "program": "our DFT code", "energy_above_hull_meV_per_atom": 36, "magnetic_order": "none"}, "notes_on_the_results": {"notes": ["As the Fermi level rises through the gap, the defect's charge goes from +1 to −1. (+1/−1) lies 0.82 eV above the valence-band top and 3.25 eV below the conduction-band bottom. It takes more than one electron at once (negative U), and there the charge 0 lies 0.31 eV higher.", "Counting from the valence-band top, the study from r²SCAN's energies, in HSE06's gap of 3.5 eV, has (+1/0) at 0.32 eV; (0/−1) at 0.48 eV. That puts (+1/0) 3.20 eV and (0/−1) 3.05 eV below HSE06's conduction-band bottom. That study's energy at a charge of 0 isn't plain r²SCAN's, whose self-interaction tends to spread a carrier. The trapped hole's energy is taken from its orbital, as calculated in the same structure without that carrier.", "At a charge of −1, it has 4 S at 2.46 Å, where Cd had 4 S at 2.54 Å. At a charge of +1, it has 4 S at 2.38 to 2.53 Å, where Cd had 4 S at 2.54 Å, and one S atom has moved 1.1 Å off its site, and two S have formed a bond of 2.11 Å.", "With self-interaction taken out, the study in r²SCAN traps a hole 0.48 eV from the valence-band top, at a charge of 0. Methods can differ by half an eV or more on such a carrier, even on one structure."]}, "run_times": {"this_property": ["Our DFT code, r²SCAN DFPT permittivity and Born charges with their ground state (8 atoms, 5×5×5 k-mesh, further k-points of its own for the field's response): 11 s on 16 vCPUs (AMD EPYC).", "Our DFT code, RPA@r²SCAN dielectric matrix at one q-point with its ground state (8 atoms, 4 k-points, 636 empty bands, 150 eV screening cutoff): 13 s on 16 vCPUs (Intel Xeon).", "Our DFT code, DD-RSH-CAM single point (8 atoms, 75 k-points): 33 s on 16 vCPUs (Intel Xeon).", "Our DFT code, r²SCAN single point (8 atoms, 75 k-points): 7 s on 4 vCPUs (Intel Xeon).", "Our DFT code, HSE06 single point (8 atoms, 75 k-points): 28 s on 16 vCPUs (Intel Xeon).", "Our DFT code, r²SCAN single point with band energies (8 atoms, 147 k-points, bands at 4 k-points): 8 s on 4 vCPUs (Intel Xeon).", "Our DFT code, r²SCAN DFPT Γ-point phonons, permittivity and Born charges with their ground state (8 atoms, 5×5×5 k-mesh, further k-points of its own for the field's response): 19 s on 16 vCPUs (AMD EPYC).", "pydefect, finite-size charge corrections, 20 runs: 2 to 4 s each on 4 vCPUs (Intel Xeon), summing to 49 s.", "Its runs, timed or not, include those on the perfect crystal, and the semilocal search for the defect's structures."]}}